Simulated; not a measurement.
{"material": "amorphous SiO₂/largely crystalline HfO₂ with an oxide layer of 75% Mg and 25% Ga", "family": "dipole layers between amorphous silica and largely crystalline hafnia", "design": {"dopant": "Ga", "codopant": "Mg", "share": 75}, "added_cations_1e14_per_cm2": {"Ga": 1.81, "Mg": 5.44}, "method": "Learned potentials made this structure. NEP89 quenched the two films, and PET-MAD relaxed them, and then, with every mass set to 25 u, melted the middle of the stack at 5000 K, held it at 3200 K for 4.5 ps, cooled it to 1400 K in 9 ps and then to 100 K, and relaxed it. r²SCAN at 500 eV (PAW, Γ point, dipole correction) then relaxed it for up to 12 steps, towards 0.12 eV/Å. Atoms tagged 0 stayed where the potentials put them, and those tagged 2 moved as one body. The undoped stacks' and crystalline oxides' values were calculated beforehand in the DFT code, with the same PAW files. A threshold shift is the vacuum step of a blank, which is the same stack with a layer of HfO₂, less this stack's.", "check_against_measurements": "This method missed its check: for six elements, differences between mean shifts were 0.32 V off, where 0.25 was allowed and predicting no change gives 0.44. That supports a large change's direction, and not its size. The other quantities are unchecked. No measured shift was compared for Ga.", "limits": "There is no silicon channel, gate metal or fixed charge, and the layer was put at the interface by hand. The potentials have no explicit long-range electrostatics. PET-MAD's energies favour large dipoles more than r²SCAN's do, so it probably exaggerates differences between layers. The slab's free faces can set its gap. The melt's height is fixed by an assumed volume for each oxide, which the added thickness mostly repeats.", "note": "This is one small glass. Its step scatters from glass to glass by 0.6 to 1.2 V, depending on the layer, so only the mean of many is a prediction. A state's shares are as the DFT code divides it among the atoms, and another division would give other shares.", "zero_of_the_shifts": "The blank only adds HfO₂ to HfO₂, which should shift nothing, yet its vacuum step lies 0.26 ± 0.05 V from that of the stack with no layer, for an unknown cause. So the zero of these shifts is unsure by about that much, and those from the blank were mostly more negative than the measured ones. This layer's mean shift is negative from the blank and positive from the stack with no layer, so the calculation doesn't show which way it moves a threshold.", "threshold_shift_of_all_cells_V": {"mean": -0.257, "standard_error": 0.077, "cells": 128, "mean_from_the_stack_with_no_layer": 0.007}, "r2SCAN": {"vacuum_step_hafnia_less_silica_eV": -1.531, "slab_gap_eV": 3.916, "highest_filled_state_shares": {"O": 0.96, "Si": 0.03, "Hf": 0.0, "Ga": 0.0, "Mg": 0.02}, "lowest_empty_state_shares": {"O": 0.4, "Si": 0.0, "Hf": 0.59, "Ga": 0.01, "Mg": 0.0}, "threshold_shift_V": 0.116, "largest_force_left_eV_per_angstrom": 0.117, "dopants": {"Ga": {"effective_coordination_number": 4.81, "oxygen_bond_angstrom": 1.917, "share_of_its_oxygens_on_Si": 0.1, "share_of_its_oxygens_on_Hf": 1.0}, "Mg": {"effective_coordination_number": 3.84, "oxygen_bond_angstrom": 1.976, "share_of_its_oxygens_on_Si": 0.55, "share_of_its_oxygens_on_Hf": 0.59}}, "Si_O_Si_bridges": 41, "oxygens_on_one_Si": 14, "O_O_bonds": 0}, "structure_from_the_learned_potentials": {"cell_angstrom": [10.5, 10.5, 28.0], "elements": "O O O O O Si Si O Si Si Si O Si Si O O O Si O Si Si O O Si Si Si O O O O O Si O O O O O O O O Si O O O Si O O O O O O O O Si O O O Si Si O Si Si Si O Si O Si O O O O O Hf O O O Hf O Hf O O O O O O O Hf O O O Hf Hf O O O O Hf O O O O O O Hf Hf O Hf O Hf O O Hf O O Hf Hf O O Hf O Hf O Hf O Hf O Hf O O Hf O Hf O O Hf O O O O O O O Hf Hf Ga O O O Mg O Ga O Mg O O Mg O Mg Mg O Mg", "tags": "10101100000011110010110100110001001100111010000101011100101101001011011021122222121211221221222121211111111222211122211221121112221212122121121111111111111111111", "positions_angstrom": [[0.345, 6.548, 11.179], [6.463, 9.793, 5.248], [8.706, 5.99, 12.46], [7.145, 3.904, 5.628], [6.871, 7.473, 12.965], [9.123, 0.94, 8.912], [5.062, 9.721, 6.086], [4.737, 3.018, 6.172], [2.286, 0.317, 6.165], [1.471, 7.931, 7.434], [6.609, 5.971, 8.521], [3.157, 4.156, 7.902], [9.528, 7.375, 15.793], [9.986, 5.288, 11.695], [1.397, 7.911, 9.107], [3.878, 6.739, 13.811], [5.326, 6.929, 8.146], [5.747, 4.28, 6.363], [2.139, 8.664, 14.261], [3.699, 2.698, 7.361], [1.699, 6.992, 10.418], [4.814, 2.47, 11.392], [3.79, 0.089, 5.529], [7.147, 0.366, 13.582], [8.681, 3.822, 6.196], [6.807, 9.943, 8.515], [9.211, 10.247, 10.041], [4.437, 8.975, 12.983], [4.597, 8.189, 5.976], [6.177, 4.528, 7.914], [0.676, 4.201, 8.54], [3.903, 1.887, 10.13], [8.748, 3.639, 7.816], [8.982, 10.395, 5.308], [0.114, 4.388, 12.839], [6.762, 5.996, 10.081], [1.889, 9.407, 6.877], [8.011, 6.479, 7.8], [9.727, 2.199, 9.694], [7.492, 0.929, 8.71], [2.191, 4.213, 9.189], [4.516, 2.015, 8.58], [6.222, 4.114, 12.863], [9.978, 0.842, 7.525], [9.97, 1.032, 5.909], [5.452, 10.163, 7.625], [8.366, 7.775, 5.486], [2.561, 2.899, 10.092], [2.732, 6.909, 7.182], [2.538, 7.758, 11.608], [0.962, 0.732, 5.301], [4.118, 3.077, 14.059], [3.756, 0.34, 10.448], [3.099, 8.032, 13.108], [9.45, 2.54, 5.549], [2.49, 1.681, 7.039], [8.88, 8.536, 11.776], [7.912, 9.303, 5.827], [8.049, 9.622, 10.965], [6.756, 9.187, 9.956], [9.066, 6.73, 6.54], [8.485, 7.523, 12.953], [4.341, 6.862, 6.837], [4.889, 5.607, 5.932], [5.268, 2.868, 12.911], [9.337, 5.275, 5.858], [9.739, 3.698, 9.096], [5.968, 1.504, 13.7], [0.046, 7.358, 6.87], [2.437, 5.597, 10.006], [9.338, 4.578, 10.393], [7.828, 9.237, 7.46], [9.526, 9.394, 21.212], [6.736, 6.538, 18.285], [4.444, 2.313, 19.187], [0.138, 0.644, 20.933], [6.857, 7.643, 22.303], [5.706, 2.394, 22.742], [4.266, 2.392, 21.223], [2.898, 9.385, 22.685], [9.674, 9.038, 19.059], [0.453, 5.894, 22.748], [6.279, 3.83, 17.169], [5.706, 5.897, 22.742], [8.665, 0.634, 13.77], [6.254, 1.176, 16.733], [6.858, 4.144, 22.308], [2.896, 5.888, 22.696], [4.184, 9.451, 19.085], [0.139, 4.142, 20.936], [9.523, 2.394, 21.215], [1.998, 9.248, 16.181], [2.86, 0.642, 20.738], [5.386, 4.142, 20.927], [2.897, 2.384, 22.701], [3.928, 5.188, 16.517], [9.524, 5.894, 21.211], [0.549, 0.189, 16.312], [0.454, 2.391, 22.752], [6.294, 6.1, 15.186], [3.377, 0.135, 16.466], [8.589, 4.312, 17.819], [6.683, 9.659, 14.626], [0.089, 4.124, 14.857], [5.568, 7.783, 14.48], [1.489, 5.72, 18.442], [7.934, 2.422, 17.284], [5.387, 7.64, 20.917], [4.269, 5.89, 21.222], [2.863, 7.63, 20.737], [8.145, 2.398, 22.68], [4.913, 7.737, 18.323], [8.282, 7.941, 16.684], [9.666, 6.321, 19.054], [1.606, 7.639, 22.322], [1.604, 4.139, 22.328], [8.114, 4.144, 20.724], [5.353, 8.416, 16.43], [0.944, 7.649, 18.833], [8.113, 0.648, 20.723], [6.854, 0.644, 22.306], [4.322, 5.892, 19.072], [10.43, 0.395, 18.311], [8.145, 9.394, 22.673], [10.392, 4.282, 18.579], [1.539, 1.636, 18.399], [3.33, 0.787, 18.483], [2.861, 4.132, 20.744], [0.455, 9.392, 22.75], [4.27, 9.39, 21.214], [3.574, 2.597, 16.953], [1.606, 0.64, 22.324], [0.922, 2.385, 14.7], [0.142, 7.644, 20.928], [4.516, 4.045, 18.073], [5.706, 9.394, 22.736], [8.146, 5.898, 22.675], [8.855, 2.835, 15.639], [8.116, 7.642, 20.721], [6.726, 9.038, 18.574], [1.669, 5.405, 15.077], [5.384, 0.644, 20.921], [7.365, 5.545, 16.717], [6.968, 9.82, 16.768], [8.125, 7.764, 18.816], [1.566, 9.561, 18.423], [6.981, 10.388, 11.983], [9.551, 2.284, 18.923], [3.614, 4.897, 14.57], [0.672, 3.803, 16.9], [2.266, 5.91, 16.75], [9.352, 7.926, 14.267], [1.754, 2.199, 16.446], [8.657, 0.446, 17.204], [9.26, 5.769, 15.707], [5.044, 9.831, 11.344], [2.831, 7.661, 17.325], [6.801, 5.55, 11.857], [9.918, 1.185, 15.005], [0.376, 7.752, 16.627], [4.689, 1.747, 15.553]]}, "structure_after_r2SCAN": {"cell_angstrom": [10.5, 10.5, 28.0], "elements": "O O O O O Si Si O Si Si Si O Si Si O O O Si O Si Si O O Si Si Si O O O O O Si O O O O O O O O Si O O O Si O O O O O O O O Si O O O Si Si O Si Si Si O Si O Si O O O O O Hf O O O Hf O Hf O O O O O O O Hf O O O Hf Hf O O O O Hf O O O O O O Hf Hf O Hf O Hf O O Hf O O Hf Hf O O Hf O Hf O Hf O Hf O Hf O O Hf O Hf O O Hf O O O O O O O Hf Hf Ga O O O Mg O Ga O Mg O O Mg O Mg Mg O Mg", "tags": "10101100000011110010110100110001001100111010000101011100101101001011011021122222121211221221222121211111111222211122211221121112221212122121121111111111111111111", "positions_angstrom": [[0.33, 6.566, 11.138], [6.463, 9.793, 5.248], [8.715, 5.972, 12.442], [7.145, 3.904, 5.628], [6.846, 7.458, 12.852], [9.118, 0.951, 8.91], [5.062, 9.721, 6.086], [4.737, 3.018, 6.172], [2.286, 0.317, 6.165], [1.471, 7.931, 7.434], [6.609, 5.971, 8.521], [3.157, 4.156, 7.902], [9.443, 7.359, 15.667], [9.969, 5.297, 11.618], [1.375, 7.928, 9.084], [3.816, 6.729, 13.675], [5.326, 6.929, 8.146], [5.747, 4.28, 6.363], [2.057, 8.658, 14.126], [3.699, 2.698, 7.361], [1.679, 6.994, 10.369], [4.844, 2.464, 11.308], [3.79, 0.089, 5.529], [7.105, 0.337, 13.471], [8.681, 3.822, 6.196], [6.807, 9.943, 8.515], [9.206, 10.242, 10.013], [4.395, 8.984, 12.916], [4.597, 8.189, 5.976], [6.177, 4.528, 7.914], [0.676, 4.201, 8.54], [3.88, 1.878, 10.106], [8.748, 3.639, 7.816], [8.982, 10.395, 5.308], [0.126, 4.338, 12.687], [6.751, 6.0, 10.079], [1.889, 9.407, 6.877], [8.011, 6.479, 7.8], [9.719, 2.208, 9.699], [7.482, 0.932, 8.719], [2.189, 4.208, 9.182], [4.516, 2.015, 8.58], [6.367, 3.996, 12.792], [9.978, 0.842, 7.525], [9.97, 1.032, 5.909], [5.452, 10.163, 7.625], [8.366, 7.775, 5.486], [2.55, 2.899, 10.083], [2.732, 6.909, 7.182], [2.542, 7.797, 11.496], [0.962, 0.732, 5.301], [4.114, 3.108, 13.907], [3.704, 0.336, 10.421], [3.054, 8.044, 13.008], [9.45, 2.54, 5.549], [2.49, 1.681, 7.039], [8.87, 8.506, 11.682], [7.912, 9.303, 5.827], [8.029, 9.601, 10.905], [6.745, 9.13, 9.908], [9.066, 6.73, 6.54], [8.458, 7.518, 12.863], [4.341, 6.862, 6.837], [4.889, 5.607, 5.932], [5.3, 2.843, 12.82], [9.337, 5.275, 5.858], [9.736, 3.699, 9.082], [5.91, 1.449, 13.614], [0.046, 7.358, 6.87], [2.428, 5.6, 9.986], [9.289, 4.622, 10.324], [7.828, 9.237, 7.46], [9.362, 9.37, 21.012], [6.603, 6.491, 18.094], [4.314, 2.291, 18.994], [-0.025, 0.62, 20.732], [6.693, 7.619, 22.102], [5.542, 2.37, 22.542], [4.102, 2.368, 21.022], [2.734, 9.361, 22.484], [9.54, 9.019, 18.869], [0.29, 5.87, 22.548], [6.184, 3.804, 16.978], [5.542, 5.873, 22.542], [8.625, 0.63, 13.572], [6.137, 1.155, 16.567], [6.694, 4.12, 22.108], [2.733, 5.864, 22.496], [4.059, 9.426, 18.897], [-0.025, 4.118, 20.735], [9.359, 2.37, 21.014], [1.89, 9.242, 16.034], [2.697, 0.618, 20.537], [5.222, 4.118, 20.726], [2.734, 2.36, 22.501], [3.841, 5.195, 16.355], [9.361, 5.87, 21.01], [0.447, 0.187, 16.144], [0.29, 2.367, 22.552], [6.197, 6.044, 15.003], [3.269, 0.126, 16.294], [8.488, 4.278, 17.615], [6.676, 9.626, 14.512], [0.014, 4.108, 14.697], [5.513, 7.759, 14.349], [1.356, 5.715, 18.266], [7.834, 2.399, 17.081], [5.224, 7.616, 20.716], [4.105, 5.866, 21.021], [2.7, 7.606, 20.536], [7.981, 2.374, 22.48], [4.792, 7.705, 18.147], [8.165, 7.887, 16.535], [9.521, 6.302, 18.855], [1.442, 7.615, 22.121], [1.44, 4.115, 22.128], [7.95, 4.12, 20.523], [5.244, 8.398, 16.263], [0.835, 7.64, 18.681], [7.95, 0.624, 20.522], [6.691, 0.62, 22.105], [4.19, 5.866, 18.892], [10.308, 0.381, 18.14], [7.981, 9.37, 22.472], [10.274, 4.265, 18.391], [1.426, 1.62, 18.215], [3.211, 0.758, 18.306], [2.698, 4.108, 20.544], [0.291, 9.368, 22.549], [4.107, 9.366, 21.014], [3.473, 2.604, 16.756], [1.442, 0.616, 22.123], [0.878, 2.392, 14.524], [-0.022, 7.62, 20.727], [4.428, 4.022, 17.88], [5.542, 9.37, 22.535], [7.982, 5.874, 22.474], [8.794, 2.798, 15.454], [7.952, 7.618, 20.52], [6.599, 8.996, 18.423], [1.575, 5.404, 14.928], [5.22, 0.62, 20.72], [7.274, 5.524, 16.532], [6.853, 9.812, 16.639], [8.002, 7.721, 18.617], [1.445, 9.55, 18.253], [6.919, 10.343, 11.892], [9.428, 2.264, 18.738], [3.514, 4.888, 14.418], [0.58, 3.78, 16.735], [2.176, 5.905, 16.599], [9.311, 7.965, 14.165], [1.657, 2.175, 16.28], [8.54, 0.415, 17.041], [9.187, 5.757, 15.545], [4.998, 9.786, 11.254], [2.731, 7.651, 17.172], [6.808, 5.518, 11.842], [9.891, 1.176, 14.783], [0.278, 7.753, 16.496], [4.584, 1.726, 15.386]]}, "run_times": ["melt and quench of 2 cells with the learned potential PET-MAD, 64 runs (161 atoms): 2,047 to 5,762 s each on 4 vCPUs (AMD EPYC, Intel Xeon).", "r²SCAN relaxation, 128 runs (161 atoms): 95 to 1,109 s each on 16 vCPUs (AMD EPYC, Intel Xeon).", "HSE06 single point, 4 runs (161 atoms): 437 to 727 s each on 16 vCPUs (AMD EPYC, Intel Xeon)."]}